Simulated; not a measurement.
{"formula": "HgGaSbTe", "space_group": "R3m", "property": "dielectric response", "method": {"name": "r²SCAN perturbation theory for the field, and r²SCAN+rVV10 finite displacements for the vibrations, at 0 K", "program": "dft", "known_error": "In our tests against measurements, in r²SCAN, electronic permittivities were typically 5% off (81 crystals)."}, "notes": ["HSE06, or a U, can also open a gap in a crystal that is really a metal, and an insulator's response then doesn't apply to it."], "caution": "The crystal's structure or ground state is in some doubt; see the notes after the results.", "values": {"static_permittivity": null, "electronic_permittivity": null, "ionic_permittivity": null, "refractive_index": null, "principal_refractive_indices": null, "birefringence": null, "reflectance_below_the_gap": null, "electronic_polarisability_Å3_per_formula_unit": null, "static_permittivity_tensor": null, "electronic_permittivity_tensor": null, "born_charges_e": null, "infrared_active_frequencies_cm-1": null, "permittivity_that_each_adds": null, "other_optical_frequencies_cm-1": null, "highest_polar_longitudinal_frequency_cm-1": null}, "structure": {"cell": {"a": 4.422, "c": 22.21}, "sites": [["Hg", "3a", 0, 0, 0], ["Ga", "3a", 0, 0, 0.4921], ["Sb", "3a", 0, 0, 0.1227], ["Te", "3a", 0, 0, 0.611]], "relaxed_in": "r²SCAN+rVV10", "starting_structure": "a calculated one, made by putting other elements into a structure from the Materials Project or the Crystallography Open Database and relaxing it with the learned potential PET-OMat"}, "ground_state": {"method": "r²SCAN+rVV10", "program": "dft", "energy_above_hull_meV_per_atom": 29, "magnetic_order": "none"}, "notes_on_the_results": {"notes": ["No permittivity is given. In r²SCAN+rVV10 the crystal has no gap, so it screens a steady field completely.", "The crystal has no gap in r²SCAN+rVV10, and a separate run found one of 0.23 eV in HSE06. Band gap in HSE06, with spin–orbit coupling: none, or under 0.05 eV, against 0.23 eV without it.", "The remaining notes are on the crystal's structure and ground state.", "The ground state's bands, in r²SCAN+rVV10, touch or overlap only slightly, and that functional can close a real gap."]}}